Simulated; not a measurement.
{"formula": "ZnVO(AsO4)", "space_group": "Pnma", "property": "Bader charges", "method": {"name": "r²SCAN, with Bader's analysis of the density", "program": "our DFT code", "known_error": "In our tests on over 100 crystals, our DFT code's and VASP's mean charges of an element differed by 0.01 e in the median, and by about 0.3 e at most, in perchlorates, where our DFT code's match a calculation with all the electrons."}, "notes": ["Sites are numbered by element in the order of the structure's list, and are given only where an element's atoms differ by 0.05 e or more.", "A Bader charge is not an oxidation state: in a salt it's usually smaller, and in an alloy it also counts how the atoms share the space.", "Our own script averages the atoms' charges, and gives any maximum of the density on a bond between two like atoms of a non-metal or metalloid to those atoms.", "The remaining notes are on the crystal's structure and ground state.", "r²SCAN can choose the wrong magnetic order, or give one to a crystal that really has none."], "caution": "The crystal's structure or ground state is in some doubt; see the notes after the results.", "structure": {"cell": {"a": 8.63, "b": 5.935, "c": 8.049}, "sites": [["Zn", "4c", 0.1714, 0.25, 0.3331], ["V", "4a", 0, 0, 0], ["As", "4c", 0.2028, 0.25, 0.711], ["O", "4c", 0.0815, 0.25, 0.1229], ["O", "4c", 0.0815, 0.25, 0.5502], ["O", "4c", 0.3887, 0.25, 0.6369], ["O", "8d", 0.1808, 0.0193, 0.8355]], "relaxed_in": "r²SCAN", "starting_structure": "a calculated one from the Materials Project"}, "values": {"mean_charges_e": {"Zn": 1.38, "V": 1.96, "As": 2.83, "O": -1.23}, "charges_of_unlike_sites_e": {"O1": -1.22, "O2": -1.18, "O3": -1.28, "O4": -1.24}, "mean_basin_volumes_Å3": {"Zn": 11.5, "V": 8.0, "As": 7.7, "O": 14.9}}, "ground_state": {"method": "r²SCAN", "program": "our DFT code", "energy_above_hull_meV_per_atom": 79, "magnetic_order": "antiferromagnetic"}, "notes_on_the_results": {"notes": ["The remaining notes are on the crystal's structure and ground state.", "The crystal's relaxation began in space group P2_12_12_1 with 32 atoms in the primitive cell, and ended within 0.03 Å of the higher symmetry of space group Pnma.", "Without a U, the gap in r²SCAN of a compound with moments on an open d shell can be several times too narrow."]}, "run_times": {"this_property": ["Our DFT code, r²SCAN single point with Bader charges (32 atoms, 128 k-points, spin-polarised): 90 s on 16 vCPUs (AMD EPYC)."]}}